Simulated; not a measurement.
{"formula": "CeYGa3", "space_group": "Cmcm", "property": "magnetic ground state among collinear orders", "method": {"name": "r²SCAN", "program": "dft", "known_error": "On compounds of Ce, Yb and the actinides in our tests, it told rightly whether a magnet has a net moment or is an antiferromagnet in 29 of 41, and gave moments to 30 of 43 that have no magnetic order. Its competing phases and elements may have used any of our builds. Put on one zero, their energies agreed within 0.13 meV per atom in nine of ten, but about one magnetic run in fifty ended in another state."}, "notes": ["The moments are spins alone, and a site's is that within a sphere whose radius is about 0.4 of its atom's shortest bond.", "r²SCAN leaves the 4f electron of trivalent Ce at the Fermi level, which can make an insulator a metal. A partly filled 4f shell has several states in r²SCAN, and a calculation can end in one that is up to 0.1 eV per atom above the lowest.", "r²SCAN can give a metal moments that are too large, or that the real one lacks, and can choose the wrong order.", "The moment on Ce is the spin alone, without the orbital moment, which opposes the spin and is usually larger."], "caution": "Some of these results are doubtful; see the notes after them.", "values": {"magnetic_order": "antiferromagnetic", "kind_of_order_is_decided_in_this_method": false, "net_moment_μB_per_formula_unit": 0.0, "site_moments_μB": {"Ce": [0.96, -0.96]}, "list_of_orders": [{"order": "the ground state's order (spins opposed in none of the Ce–Ce pairs at 4.17 Å, all at 4.29 Å, all at 4.34 Å and half at 9.53 Å)", "energy_meV_per_magnetic_atom": -57}, {"order": "spins opposed in all of the Ce–Ce pairs at 4.17 Å, half at 4.29 Å, all at 4.34 Å and half at 9.53 Å", "energy_meV_per_magnetic_atom": -56}, {"order": "spins opposed in none of the Ce–Ce pairs at 4.17 Å, none at 4.29 Å, all at 4.34 Å and half at 9.53 Å", "energy_meV_per_magnetic_atom": -35}, {"order": "parallel spins", "energy_meV_per_magnetic_atom": 0}]}, "structure": {"cell": {"a": 4.363, "b": 25.652, "c": 4.169}, "sites": [["Ce", "4c", 0, 0.074, 0.25], ["Y", "4c", 0, 0.7968, 0.25], ["Ga", "4c", 0, 0.3792, 0.25], ["Ga", "4c", 0, 0.4756, 0.25], ["Ga", "4c", 0, 0.6774, 0.25]], "relaxed_in": "r²SCAN", "starting_structure": "a calculated one from the Open Quantum Materials Database"}, "ground_state": {"method": "r²SCAN", "program": "dft", "energy_above_hull_meV_per_atom": 0}, "notes_on_the_results": {"notes": ["By their coarse meshes of k-points, the list's energies can be several meV off.", "The magnetic order is undecided, since the states that were compared may fill their orbitals differently. The values are for the one that ends lowest. Spins are parallel out to 4.17 Å, and opposed in all of the Ce–Ce pairs at 4.33 Å and in all at 4.36 Å. The spins form alternating (112) layers, 1.9 Å apart.", "This is the lowest state found from nine collinear starts. The list's distances and energies, per Ce, are from rougher runs with fewer k-points, on the structure relaxed from parallel spins. With the two compared states relaxed and with the full k-points, this state lies 59 meV per Ce below parallel spins. The list leaves out further states, from +0.8 up.", "In our runs on such 4f spins, the parallel order and the best opposed one mostly lie within a few meV, so a difference this large probably comes from another filling of the 4f orbitals. So the order is in doubt."]}}